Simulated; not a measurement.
{"defect": "Hf in place of Zn", "place": "7.0 Å into the amorphous InGaZn₄O₇ from interface 1, amorphous InGaZn₄O₇ under amorphous HfO₂", "stack": "amorphous HfO₂ on amorphous InGaZn₄O₇", "series": ["Hf on the Zn site of amorphous InGaZn₄O₇ in a stack of amorphous HfO₂ on amorphous InGaZn₄O₇, by its depth at interface 1, amorphous InGaZn₄O₇ under amorphous HfO₂"], "model": "The clean cell has 263 atoms and is 11.0 × 11.0 Å in the plane. It repeats 14 Å of amorphous InGaZn₄O₇ and 12 Å of amorphous HfO₂, with no vacuum. The periodic stack has 14 Å of amorphous InGaZn₄O₇ and 12 Å of amorphous HfO₂, with two abrupt interfaces and no hydrogen. Both glasses were melted and quenched together, with walls to keep their cations from mixing, on the learned potential NEP89, and then annealed on the learned potential PET-MAD, while a restraint kept the layers from polarising along the normal. This one was chosen from 10 that r²SCAN relaxed, by their energies, gaps, built-in fields and odd coordinations. r²SCAN aged it by keeping whichever of 560 local disturbances lowered it, and relaxed its atoms and its period at a fixed area. It is one model of many possible local structures.", "method": "Plane-wave PAW DFT in our DFT code, with waves that fade out about a cutoff of 510 eV and end at 561, the one k-point (¼, ¼, ¼) and 0.01 eV of Gaussian smearing. The meta-GGA r²SCAN and the screened hybrid HSE06 each relaxed all the atoms, at a fixed lattice. The learned potential PET-MAD, which knows no charge, relaxed 44 starts near this site and proposed 16 forms. Rough neutral single points, and then the relaxed states' orbitals, suggested which charges could be stable with the Fermi level between about 0.0 and 2.7 eV on HSE06's scale below. No charge past ±4 was tried, nor past ±2 in a cell that differs from the clean one only by an O atom or an added H. r²SCAN relaxed the likeliest forms, and some that were built by rule, with the charge +2, +1 or 0. In each charge that it held, it also relaxed any new form among the lowest two that another learned potential found from those forms and 32 or more distortions. That search had two rounds, whose starts and forms are counted together, repeats included. The second had more and other distortions, and handed up to twice as many forms to r²SCAN. HSE06 relaxed the lowest of them and further starts, with the charge +2 or +1. Each charge's lowest state was then solved again, in every functional, with a free spin and a search for lower electronic states. A charge counts only if it stays at the defect. Its periodic images are removed by this study's own solution of Komsa and Pasquarello's model, with a Gaussian charge and a fitted dipole between layers of calculated permittivity, lined up at the far atoms. As a check, HSE06 relaxed each state again in a cell of twice the area, without that search. A layer's band edges are calculated apart, in the same functional on a k-mesh, and lined up by the potential at its inner atoms. They are the bulk material's, and lack a thin layer's confinement, though a monolayer's are those of the lone sheet. A crystal's have r²SCAN's shift from spin–orbit coupling, which nothing else has, and a glass's lie in the tails of its bands. No energy has vibrations or temperature.", "known_errors": "Against 10 measured levels of dangling bonds at Si and SiC under SiO₂, HSE06 was 0.58 eV off on average (28% of the gap). That failed our check, as it did no better between like cases than predicting no change. On Si its +1/0 levels were on average 0.31 eV too low (28%), and its 0/−1 levels 0.13 eV too high (12%). On SiC those of a C adatom over a second-layer C, which may not be the measured centre, were 2.01 eV too high (62%). Against 46 measured levels of main-group defects in bulk crystals, placed in the middle of such stacks' channels, HSE06 gave a value for 43, and was 0.13 eV off on average (7% of the gap). That missed our marks, but beat predicting no change between like cases. Against 24 measured levels of transition metals placed likewise, HSE06 was 0.18 eV off on average (13% of the gap). That passed our check. Against 9 measured levels in insulators, which are less surely assigned, HSE06 gave a value for 7, and was 0.54 eV off on average (8% of the insulator's calculated gap), mostly too low. That missed our marks, but beat predicting no change between like cases. Against 36 measured valence offsets at insulators, HSE06 was 0.73 eV off on average (36% of their size), mostly too low. That missed our marks, but beat predicting no change between like cases. HSE06's isotropic hyperfine couplings were a median of 22% from 9 measured ones. That missed our marks, but beat predicting no change between like cases. A 4×4 k-mesh moved r²SCAN's formation energies of seven defects by up to 0.03 eV (about 1%) in a stack on Si that is 12 Å wide, and a Si vacancy's by 0.18 eV (about 5%) in one of 11 Å. The search for forms had one round unless the method says two, and it can miss a lower one, above all in a glass. After one round, a harder search put some charge over 0.1 eV lower in r²SCAN in 18 of 70 random defects, by 0.55 eV on average (19% of those formation energies) and up to 1.3. After two, a third round did so in 8 of 50 others, by 0.47 eV on average (23% of those formation energies) and up to 1.0. A state with fewer than two unpaired electrons had our DFT code's light search for lower electronic states, and its standard one lowered none of 180 such states. In 139 defects, VASP's r²SCAN levels on the same structures differed by 0.02 eV on average (0.8% of the first layer's HSE06 gap).", "notes": ["None of the other charges that were tried gave HSE06 a deep level in that range. This cell can't show a shallow level.", "In HSE06 the valence band of amorphous HfO₂ reaches into the gap of amorphous InGaZn₄O₇, to 0.31 eV, so a level or a Fermi level under that lies in that band."], "conventions": "Edges, levels and orbitals count from each functional's own valence edge of amorphous InGaZn₄O₇, where that layer comes nearest to the defect. A formation energy has the Fermi level there, and exchanges atoms with hcp Hf and hcp Zn. A solid element has its r²SCAN structure, a dense k-mesh, and no spin unless it's Cr, Mn, Fe, Co or Ni. A hybrid's energy for a metal is a doubtful zero, as the program often warned there of an unstable state, and its search lowered Co and Ni by 0.1 to 0.3 eV an atom. Atoms keep their numbers in the clean stack. The near atoms' places count from the defect's centre, with z across the layers. Each is at its periodic image nearest that, so a bond may cross the cell's edge. An IAO charge is an atom's charge in our DFT code's intrinsic atomic orbitals.", "the_site_in_the_clean_stack_in_HSE06": {"atoms": [{"atom": "Zn47", "bonds_angstrom": ["O 1.983", "O 2.022", "O 2.140", "O 2.170"], "bond_angles_degrees": [88.7, 88.8, 89.2, 92.3, 164.2, 176.0], "iao_charge": 1.5}]}, "band_edges_eV": {"HSE06": {"amorphous InGaZn₄O₇": {"valence": 0.0, "conduction": 2.47}, "amorphous HfO₂": {"valence": 0.31, "conduction": 5.87}}, "HISS": {"amorphous InGaZn₄O₇": {"valence": 0.0, "conduction": 3.4}, "amorphous HfO₂": {"valence": 0.34, "conduction": 6.7}}, "TASK": {"amorphous InGaZn₄O₇": {"valence": 0.0, "conduction": 2.25}, "amorphous HfO₂": {"valence": 0.12, "conduction": 5.43}}, "r²SCAN": {"amorphous InGaZn₄O₇": {"valence": 0.0, "conduction": 1.32}, "amorphous HfO₂": {"valence": 0.16, "conduction": 4.61}}}, "lowest held charges as the Fermi level rises through the gap of amorphous InGaZn₄O₇": {"HSE06": ["+2"], "HISS": ["+2"], "TASK": ["+2"], "r²SCAN": ["+2"]}, "charge_states": [{"charge": "+2", "formation_energy_eV": {"HSE06": -10.05, "HISS": -11.47, "r²SCAN": -8.34}, "in_HSE06": {"net_spin_moment_mu_B": 0, "atoms": [{"atom": "Hf264", "bonds_angstrom": {"O67": 2.037, "O124": 2.048, "O100": 2.066, "O79": 2.107, "O102": 2.152, "O204": 2.434}, "iao_charge": 1.61}], "new_bonds_angstrom": {"Zn59–O122": 2.18, "O67–Hf264": 2.04, "O79–Hf264": 2.11, "O100–Hf264": 2.07, "O102–Hf264": 2.15, "O124–Hf264": 2.05, "O204–Hf264": 2.43}, "largest_move_of_a_host_atom_angstrom": {"within 5 Å": 0.7, "beyond": 0.22}, "included_correction_for_periodic_images_eV": 0.25, "near_atoms_angstrom": {"Hf264": [0.0, 0.0, 0.0], "O67": [0.01, -1.86, -0.83], "O124": [1.28, -0.81, 1.37], "O100": [-0.65, 1.29, 1.48], "O79": [1.12, 1.74, -0.42], "O102": [-2.01, 0.19, -0.74], "O204": [0.1, 0.47, -2.39], "Zn40": [1.5, -2.66, 0.16], "Ga4": [0.51, 2.78, 1.21], "Ga5": [-1.77, 0.18, -2.59], "Ga1": [0.59, 2.31, -2.18], "O110": [2.84, -0.38, -1.56], "Ga3": [1.67, -0.62, -2.93], "Zn59": [2.44, 0.6, 2.42], "O118": [-2.47, -2.16, 1.36], "Zn43": [3.32, 1.22, -0.52], "Zn49": [-3.07, 1.84, 0.03]}}, "change of HSE06's formation energy in a cell of twice the area, eV": 0.05, "higher_forms_without_the_electronic_search": {"r²SCAN": [{"eV_higher": 0.22, "net_spin_moment_mu_B": 0, "new_bonds_angstrom": {"O67–Hf264": 2.06, "O100–Hf264": 2.03, "O102–Hf264": 2.2, "O118–Hf264": 2.17, "O124–Hf264": 2.06, "O230–Hf264": 2.36}, "broken_bonds_angstrom": {"Ga3–O67": 3.2}}]}}], "to_add_to_HSE06's_formation_energies_eV": {"with Hf from amorphous HfO₂ that is in equilibrium with the element O": 10.39}, "charges_tried_and_not_held": {"HSE06": {"+1": "an electron lay in the stack's own empty states, wholly or in part"}, "r²SCAN": {"+1": "an electron lay in the stack's own empty states, wholly or in part", "0": "an electron lay in the stack's own empty states, wholly or in part"}}, "agreement_of_the_functionals": {"formation_energies_of_one_sign": "1 of 1"}, "run_times": ["r²SCAN relaxation in our DFT code, 11 runs (263 atoms): 108 to 1,090 s each on 16 vCPUs (AMD EPYC, Intel Xeon, Intel Xeon Platinum 8488C).", "search of the defect's forms with the learned potential PET-MAD, 2 runs (263 atoms): 290 to 340 s each on 16 vCPUs (AMD EPYC).", "r²SCAN single point with a search for lower states in our DFT code, 2 runs (263 atoms): 173 to 236 s each on 32 vCPUs (AMD EPYC, Intel Xeon).", "r²SCAN rough single points on the proposed forms in our DFT code, 2 runs (263 atoms): 326 to 476 s each on 16 vCPUs (Intel Xeon, Intel Xeon Platinum 8488C).", "relaxations with a learned potential, and not DFT, 2 runs (263 atoms): 8 to 10 s each on one shared H100.", "HSE06 relaxation in our DFT code, 2 runs (263 to 526 atoms): 42 to 44 s each on one H200.", "HSE06 single point with a search for lower states in our DFT code, 2 runs (263 atoms): 1,211 to 1,586 s each on 32 vCPUs (AMD EPYC).", "HSE06 relaxation in our DFT code, 2 runs (263 atoms): 539 to 2,068 s each on 32 vCPUs (AMD EPYC, Intel Xeon).", "HISS single point with a search for lower states in our DFT code, 2 runs (263 atoms): 1,617 to 2,496 s each on 32 vCPUs (AMD EPYC, Intel Xeon).", "TASK single point with a search for lower states in our DFT code, 2 runs (263 atoms): 174 to 211 s each on 32 vCPUs (AMD EPYC).", "HSE06 relaxation in our DFT code (526 atoms): 73 s on one H100."]}